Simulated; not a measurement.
{"formula": "CsNdZnSe3", "space_group": "Cmcm", "property": "relaxed structure and formation energy", "method": {"name": "r²SCAN+rVV10", "program": "our DFT code"}, "notes": ["A learned potential took the relaxation's first steps, and DFT finished it. No distortion of lower symmetry was looked for, except any that an order of spins or orbitals brings, so the crystal may be unstable against one.", "The hull is built from a list of measured and predicted phases of these elements, in the same method. Most of those were relaxed by a learned potential and then loosely by DFT, which in a few left the potential's cell as it was.", "A label such as Se1 counts that element's sites, in the structure's order.", "The formation energy is relative to bcc Cs, double hcp Nd, hcp Zn and trigonal Se.", "Our list of phases has no other structure of this formula, so none was compared.", "Nd is calculated as trivalent, with its 4f electrons held in the core, so their moment and levels are left out. Its PAW file is pslibrary's, regenerated with an added f projector that was set by agreement with VASP.", "Holding 4f in the core leaves false steps in formation energy from one lanthanide to the next. The energy above the hull mostly cancels these steps. A frozen 4f shell overstates the lanthanides' contraction. In our r²SCAN tests against measured cells, insulators' volumes were typically 2% too large with Pr or Nd and 1 to 2% too small with Dy to Tm, against 0.5% too large with Y, La or Lu.", "The gap in r²SCAN+rVV10 is usually too narrow, but the 4f levels that are left out, above all Pr's and Tb's, can really lie inside a wide gap, and make the real one narrower still."], "values": {"formation_energy_eV_per_atom": -1.639, "energy_above_hull_meV_per_atom": 0, "band_gap_eV": 2.4, "gap_is_direct": false, "least_direct_gap_eV": 2.41, "density_g_per_cm3": 5.15, "volume_Å3_per_atom": 31.15, "magnetic_order_without_4f_moments": "none", "dimensions_of_bonding": 3, "is_polar": false, "nearest_neighbours_Å": {"Zn–Se": 2.43, "Nd–Se": 2.93, "Cs–Se": 3.61}, "neighbours": {"Cs": "8 Se (2 at 3.61, 4 at 3.67 and 2 at 4.00 Å)", "Nd": "6 Se (2 at 2.93 and 4 at 2.95 Å) [NdSe₆ octahedron]", "Zn": "4 Se (2 at 2.43 and 2 at 2.59 Å) [ZnSe₄ tetrahedron, angles 108 to 117°]", "Se1": "2 Zn at 2.59 Å (109° apart), 2 Nd at 2.93 Å and 2 Cs at 3.61 Å", "Se2": "1 Zn at 2.43 Å, 2 Nd at 2.95 Å and 3 Cs (2 at 3.67 and 1 at 4.00 Å)"}, "shortest_distances_of_other_pairs_Å": {"Nd–Zn": 3.57}, "lowest_mixture_of_other_formulas": [{"formula": "CsNdSe2", "space_group": "P6_3/mmc", "share_of_atoms": 0.667, "formation_energy_eV_per_atom": -2.032, "structure_is_by_analogy": true}, {"formula": "ZnSe", "space_group": "F-43m", "share_of_atoms": 0.333, "formation_energy_eV_per_atom": -0.828, "structure_is_from": "the Materials Project"}], "energy_above_that_mixture_meV_per_atom": -8}, "structure": {"cell": {"a": 4.229, "b": 15.744, "c": 11.227}, "sites": [["Cs", "4c", 0, 0.2597, 0.25], ["Nd", "4a", 0, 0, 0], ["Zn", "4c", 0, 0.5411, 0.25], ["Se", "4c", 0, 0.9457, 0.25], ["Se", "8f", 0, 0.3778, 0.5656]], "relaxed_in": "r²SCAN+rVV10", "before_relaxation": {"source": "a calculated one from the Open Quantum Materials Database", "space_group": "Cmcm", "cell": {"a": 4.271, "b": 16.252, "c": 11.33}, "sites": [["Cs", "4c", 0, 0.2552, 0.25], ["Nd", "4a", 0, 0, 0], ["Zn", "4c", 0, 0.5366, 0.25], ["Se", "4c", 0, 0.9431, 0.25], ["Se", "8f", 0, 0.382, 0.5665]]}}, "notes_on_the_results": {"notes": ["Through its 6 Se, Nd shares edges with 2 Nd and 4 Zn, and corners with 2 Nd (Nd–Se–Nd 146°). Through its 4 Se, Zn shares edges with 4 Nd, and corners with 2 Zn (Zn–Se–Zn 109°). That count leaves out Cs.", "The relaxed crystal is itself among the listed phases, one built by analogy with a form of CsSmZnSe₃.", "No moments survive from a start with parallel spins.", "The band gap is indirect, from Γ to the zone-boundary point k = (0, 1, 0). The least direct gap lies at Γ. Here k is in the reciprocal axes of the conventional cell."], "on_the_method": {"known_error": "On compounds with a large volume per atom in our tests, it missed measured formation enthalpies by 0.06 eV per atom and volumes by 1.7% on average. Its competing phases and elements may have used any of our builds. Put on one zero, their energies agreed within 0.13 meV per atom in nine of ten, but about one magnetic run in fifty ended in another state."}}, "run_times": {"relaxation_and_ground_state": ["The learned potential PET-OMat, first guess at the structure, which DFT may not use (12 atoms): 6 s on 4 vCPUs (Intel Xeon).", "Our DFT code, r²SCAN+rVV10 single point, 2 runs (12 atoms): 13 s (24 k-points, spin-polarised) and 31 s (120 k-points) on 4 vCPUs (Intel Xeon).", "Our DFT code, r²SCAN+rVV10 relaxation (12 atoms, 24 k-points, 6 steps): 41 s on 4 vCPUs (Intel Xeon).", "Our DFT code, r²SCAN+rVV10 single point with band energies (12 atoms, 24 k-points, bands at 49 k-points): 9 s on 16 vCPUs (Intel Xeon).", "Our DFT code, r²SCAN+rVV10 single point with band energies (12 atoms, 24 k-points, bands at 8 k-points): 9 s on 4 vCPUs (Intel Xeon).", "Together these used 9.1 vCPU-minutes."]}}